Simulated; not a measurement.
{"formula": "C18H12O6Si", "space_group": "P-1", "property": "relaxed structure and formation energy", "method": {"name": "r²SCAN+rVV10", "program": "dft", "known_error": "On molecular and organic crystals with hydrogen in our tests, none with a Hubbard U, it put 14 formation energies 0.1 eV per atom below their measured enthalpies, and made volumes 5% too small, on average. Its competing phases and elements may have used any of our builds. Put on one zero, their energies agreed within 0.13 meV per atom in nine of ten, but about one magnetic run in fifty ended in another state."}, "notes": ["The hull is built from a list of measured and predicted phases of these elements, in the same method. Most of those were relaxed by a learned potential and then loosely by DFT, which in a few left the potential's cell as it was.", "The formation energy leaves out zero-point energy, which matters with so much hydrogen.", "The cohesive energy is relative to free atoms, and not to free molecules.", "An organic compound can lie far above the hull and still keep, since its bonds change only over high barriers.", "The groups are judged by their atoms' distances, and leave out bonds to metals.", "A label such as H1 counts that element's sites, in the structure's order.", "Our list of phases has no other structure of this formula, so none was compared.", "In a crystal of molecules, the gap in r²SCAN+rVV10 was typically 35 to 45% narrower than by G₀W₀ in our tests."], "caution": "Some of these results are doubtful; see the notes after them.", "structure": {"cell": {"a": 8.806, "b": 9.379, "c": 10.063, "alpha": 93.72, "beta": 108.62, "gamma": 104.02}, "sites": [["H", "2i", 0.0044, 0.127, 0.3071], ["H", "2i", 0.0407, 0.8967, 0.9418], ["H", "2i", 0.0265, 0.1811, 0.9242], ["H", "2i", 0.0641, 0.7195, 0.9814], ["H", "2i", 0.2472, 0.5631, 0.1205], ["H", "2i", 0.3282, 0.4722, 0.0122], ["H", "2i", 0.2697, 0.0401, 0.3109], ["H", "2i", 0.3215, 0.6157, 0.6212], ["H", "2i", 0.2884, 0.8412, 0.9103], ["H", "2i", 0.376, 0.5514, 0.404], ["H", "2i", 0.449, 0.5373, 0.194], ["H", "2i", 0.5132, 0.3101, 0.0652], ["Si", "2i", 0.2251, 0.3041, 0.1625], ["C", "2i", 0.0169, 0.207, 0.0279], ["C", "2i", 0.0481, 0.2706, 0.498], ["C", "2i", 0.0677, 0.8124, 0.4385], ["C", "2i", 0.0756, 0.2329, 0.3743], ["C", "2i", 0.0676, 0.4121, 0.7022], ["C", "2i", 0.1337, 0.4062, 0.5856], ["C", "2i", 0.1953, 0.3359, 0.3384], ["C", "2i", 0.2545, 0.5089, 0.5545], ["C", "2i", 0.284, 0.4706, 0.4307], ["C", "2i", 0.3227, 0.4864, 0.1189], ["C", "2i", 0.3092, 0.0963, 0.7583], ["C", "2i", 0.3741, 0.1853, 0.1819], ["C", "2i", 0.3622, 0.0667, 0.2597], ["C", "2i", 0.3852, 0.8672, 0.8638], ["C", "2i", 0.4022, 0.9848, 0.7886], ["C", "2i", 0.4754, -0.0157, 0.2731], ["C", "2i", 0.5012, 0.2165, 0.1228], ["C", "2i", 0.5021, 0.1404, 0.6489], ["O", "2i", 0.0555, 0.7212, 0.3185], ["O", "2i", 0.1016, 0.507, 0.8009], ["O", "2i", 0.1603, 0.9358, 0.4739], ["O", "2i", 0.1963, 0.1155, 0.7929], ["O", "2i", 0.377, 0.1905, 0.6788], ["O", "2i", 0.4333, 0.8026, 0.4295]], "relaxed_in": "r²SCAN+rVV10", "before_relaxation": {"source": "a measured one from the Crystallography Open Database", "space_group": "P-1", "cell": {"a": 9.041, "b": 9.189, "c": 10.604, "alpha": 93.28, "beta": 106.56, "gamma": 101.73}, "sites": [["H", "2i", 0.005, 0.164, 0.317], ["H", "2i", 0.011, 0.865, 0.925], ["H", "2i", 0.047, 0.212, 0.97], ["H", "2i", 0.049, 0.712, 0.95], ["H", "2i", 0.231, 0.592, 0.147], ["H", "2i", 0.289, 0.507, 0.041], ["H", "2i", 0.302, 0.062, 0.315], ["H", "2i", 0.31, 0.59, 0.617], ["H", "2i", 0.326, 0.821, 0.92], ["H", "2i", 0.356, 0.544, 0.412], ["H", "2i", 0.403, 0.562, 0.193], ["H", "2i", 0.486, 0.325, 0.073], ["Si", "2i", 0.2193, 0.3275, 0.1776], ["C", "2i", 0.0304, 0.229, 0.0528], ["C", "2i", 0.0478, 0.2745, 0.5003], ["C", "2i", 0.0655, 0.8125, 0.4396], ["C", "2i", 0.0707, 0.2481, 0.3786], ["C", "2i", 0.0763, 0.3942, 0.706], ["C", "2i", 0.1351, 0.3985, 0.5892], ["C", "2i", 0.1873, 0.3506, 0.3452], ["C", "2i", 0.2515, 0.5018, 0.5605], ["C", "2i", 0.2758, 0.4756, 0.4387], ["C", "2i", 0.2991, 0.5149, 0.135], ["C", "2i", 0.3099, 0.0759, 0.7729], ["C", "2i", 0.3715, 0.21, 0.1914], ["C", "2i", 0.3724, 0.0906, 0.2682], ["C", "2i", 0.4031, 0.8455, 0.8714], ["C", "2i", 0.4068, 0.963, 0.7964], ["C", "2i", 0.4835, 0.0065, 0.2722], ["C", "2i", 0.4858, 0.239, 0.1241], ["C", "2i", 0.4877, 0.1233, 0.6558], ["O", "2i", 0.0449, 0.7339, 0.3171], ["O", "2i", 0.116, 0.479, 0.8057], ["O", "2i", 0.16, 0.9281, 0.4783], ["O", "2i", 0.2013, 0.0923, 0.811], ["O", "2i", 0.3667, 0.1724, 0.6922], ["O", "2i", 0.4527, 0.8147, 0.4184]]}}, "values": {"formation_energy_eV_per_atom": -0.304, "energy_above_hull_meV_per_atom": 324, "cohesive_energy_eV_per_atom": 5.4, "band_gap_eV": 3.22, "gap_is_direct": true, "least_direct_gap_eV": 3.22, "density_g_per_cm3": 1.55, "volume_Å3_per_atom": 10.2, "magnetic_order": "none", "covalent_groups_of_non_metals_per_formula_unit": {"C18H12O6Si": 1}, "dimensions_of_bonding": 0, "is_polar": false, "nearest_neighbours_Å": {"H–C": 1.08, "C–O": 1.19, "C–C": 1.38, "Si–C": 1.86}, "neighbours": {"H1, H2, H3, H4, H5, H6, H7, H8, H9, H10, H11 and H12": "1 C at 1.08 to 1.09 Å", "Si": "4 C (2 at 1.86 and 2 at 1.89 Å) [SiC₄ tetrahedron]", "C1 and C10": "3 H at 1.09 Å and 1 Si at 1.86 Å", "C2, C6, C15 and C16": "3 C at 1.38 to 1.47 Å", "C3, C5, C11 and C18": "2 O (1 at 1.19 to 1.20 and 1 at 1.39 to 1.40 Å) and 1 C at 1.47 Å", "C4, C8, C9, C13, C14 and C17": "1 H at 1.08 to 1.09 Å and 2 C at 1.38 to 1.41 Å (C–C–C 117 to 123°)", "C7 and C12": "2 C at 1.40 to 1.41 Å (119° apart) and 1 Si at 1.89 Å", "O1 and O5": "2 C at 1.39 to 1.40 Å (109° apart)", "O2, O3, O4 and O6": "1 C at 1.19 to 1.20 Å"}, "lowest_mixture_of_other_formulas": [{"formula": "C", "share_of_atoms": 0.46}, {"formula": "H2O", "space_group": "R-3", "share_of_atoms": 0.324, "formation_energy_eV_per_atom": -1.067, "structure_is_from": "the Materials Project"}, {"formula": "CH4", "space_group": "I-43m", "share_of_atoms": 0.135, "formation_energy_eV_per_atom": -0.258, "structure_is_from": "the Materials Project"}, {"formula": "SiO2", "space_group": "P3_221", "share_of_atoms": 0.081, "formation_energy_eV_per_atom": -3.055, "structure_is_from": "the Materials Project"}], "energy_above_that_mixture_meV_per_atom": 324}, "measured": ["Measured at an unlisted temperature: a = 9.041 Å, b = 9.189 Å, c = 10.604 Å, α = 93.28°, β = 106.56° and γ = 101.73° (Ziller et al., Acta Crystallographica C, 1993; COD 2001423). The relaxed volume is 8.0% smaller. In the measured cell, the relaxed fractional coordinates put the farthest atom 0.65 Å from its measured place."], "notes_on_the_results": {"notes": ["DFT reaches this structure both by itself and after a learned potential has taken the relaxation's first steps. No distortion of lower symmetry was looked for, except any that an order of spins or orbitals brings, so the crystal may be unstable against one.", "The crystal's relaxation moved far from the starting structure.", "Its volume ends 8% smaller than in the measured structure from which it began. The calculation leaves out thermal and zero-point expansion.", "The strongest bonds, judged by their lengths, form separate H₁₂SiC₁₈O₆ groups, and the shortest contact between those is H–O at 2.27 Å. Between atoms other than H it is O–O at 2.87 Å.", "The formation energy is relative to H₂ molecules, diamond Si, graphite and O₂ molecules.", "No moments survive from a start with parallel spins.", "The band gap is direct, at Γ."]}, "run_times": {"relaxation_and_ground_state": ["The learned potential PET-MAD, first guess at the structure, which DFT may not use (74 atoms): 35 s on 4 vCPUs (Intel Xeon).", "r²SCAN+rVV10 single point, 2 runs (74 atoms, 12 k-points, spin-polarised): 14 to 15 s each on 16 vCPUs (AMD EPYC).", "r²SCAN+rVV10 relaxation, 6 runs (74 atoms): from 8 s (12 k-points, 2 steps) to 73 s (18 k-points, 13 steps) on 16 vCPUs, summing to 4.0 min.", "r²SCAN+rVV10 single point with band energies, 2 runs (74 atoms, 12 k-points): 12 s (bands at 30 k-points) and 34 s (bands at 68 k-points) on 16 vCPUs (AMD EPYC).", "Together these used 86 vCPU-minutes."]}}